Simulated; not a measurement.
{"formula": "Sr2CuSi2O7", "space_group": "P-42_1m", "property": "band gap and magnetic moments under pressure", "method": {"name": "r²SCAN, from cells of slightly less and more volume with the shape and atoms relaxed, at 0 K", "program": "dft", "known_error": "In our tests of r²SCAN on nine mostly stiff crystals without moments, the gap's dE/d ln V was on average 1.0 eV from the measured one and its dE/dP 7 meV per GPa, though a soft crystal's error per GPa can be many times that, and those tests say nothing of a magnet's slopes."}, "notes": ["The remaining notes are on the crystal's structure and ground state.", "r²SCAN can choose the wrong magnetic order, or give one to a crystal that really has none."], "caution": "Some of these results are doubtful; see the notes after them.", "structure": {"cell": {"a": 8.126, "c": 5.048}, "sites": [["Sr", "4e", 0.1662, 0.6662, 0.4919], ["Cu", "2a", 0, 0, 0], ["Si", "4e", 0.3637, 0.8637, 0.0363], ["O", "2c", 0, 0.5, 0.8488], ["O", "4e", 0.3651, 0.8651, 0.7194], ["O", "8f", 0.081, 0.1931, 0.8219]], "relaxed_in": "r²SCAN", "starting_structure": "a calculated one from the Materials Project"}, "values": {"gap_slope_with_pressure_meV_per_GPa": -6.6, "gap_slope_with_log_volume_eV": 0.63, "least_direct_gap_slope_with_log_volume_eV": 0.83, "log_moment_slope_with_log_volume": 0.02, "hydrostatic_bulk_modulus_GPa": 95.6}, "ground_state": {"method": "r²SCAN", "program": "dft", "energy_above_hull_meV_per_atom": 37, "band_gap_eV": 1.39, "magnetic_order": "antiferromagnetic"}, "notes_on_the_results": {"notes": ["With 2% less and more volume (steps of 0.02 in ln V), and the shape and atoms relaxed, in the same magnetic order, the pressure changes by +2.00 and −1.83 GPa, which is a bulk modulus of 95.6 GPa. Each 1% of volume changes a by 0.27% and c by 0.46%.", "The r²SCAN gap changes by −13 meV when squeezed and by +12 meV when stretched, so dE/d ln V is 0.63 eV and dE/dP is −6.6 meV per GPa.", "The least direct gap changes by −19 meV when squeezed and by +15 meV when stretched, so its dE/d ln V is 0.83 eV and its dE/dP is −8.7 meV per GPa.", "The integral of the spin density's size, which is 0.09 μB per atom, changes by −0.04% when squeezed and by +0.04% when stretched, so d ln m/d ln V is 0.02.", "A slope of under 1 eV in the volume is within the method's error, so even its sign is unsure.", "The remaining notes are on the crystal's structure and ground state.", "Without a U, the gap in r²SCAN of a compound with moments on an open d shell can be several times too narrow."]}, "run_times": {"this_property": ["r²SCAN relaxation in a fixed cell, 5 runs (24 atoms, 128 k-points, spin-polarised): from 25 s (1 step) to 77 s (4 steps) on 16 vCPUs, summing to 4.0 min.", "r²SCAN single point with band energies, 3 runs (24 atoms, 128 k-points, bands at 34 k-points, spin-polarised): 32 to 33 s each on 16 vCPUs (AMD EPYC), summing to 98 s.", "Together these used 90 vCPU-minutes."]}}